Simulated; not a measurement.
{"formula": "Mg2V2O7", "space_group": "P-1", "property": "elastic stiffness", "method": {"name": "r²SCAN, from the stresses under strains of about 1% with the atoms relaxed, at 0 K", "program": "dft", "known_error": "In our tests of r²SCAN on semiconductors and insulators without moments, the bulk modulus was typically 6% from the measured one (167 crystals), and the shear modulus 4%, mostly too high (57)."}, "notes": ["The constants are the independent ones, in Voigt's notation, with x along a and y in the plane of a and b.", "The first three moduli are a polycrystal's, as Hill's means of Reuss's and Voigt's bounds, and they give the sound speeds and the Debye temperature. The hydrostatic bulk modulus is a single crystal's, in the limit of zero pressure. The minimum conductivity is Cahill's estimate of what vibrations alone would carry in the same solid fully disordered, at high temperature, and isn't the crystal's.", "An elastically stable crystal can still have unstable vibrations.", "The remaining notes are on the crystal's structure and ground state.", "A real form can lie above another if it is made at high pressure or temperature. DFT can also misrank two forms, as r²SCAN puts rutile above anatase, and hcp Co above bcc.", "In our tests on thirteen oxides of pentavalent V, the gap in r²SCAN was from 13% narrower than the measured one to 30% wider, and more often wider."], "values": {"bulk_modulus_GPa": 87.7, "shear_modulus_GPa": 44.1, "young_modulus_GPa": 113, "poisson_ratio": 0.28, "elastically_stable": true, "elastic_constants_GPa": {"C11": 170, "C12": 69.5, "C13": 68.3, "C22": 151, "C23": 42.1, "C33": 136, "C44": 37.2, "C55": 47.8, "C66": 54.2, "C14": 6.4, "C15": 3.6, "C16": 8.1, "C24": 1.8, "C25": 5.3, "C26": 14.1, "C34": -10.2, "C35": 19.0, "C36": -3.0, "C45": 3.4, "C46": -2.9, "C56": 4.1}, "density_g_per_cm3": 3.29, "hydrostatic_bulk_modulus_GPa": 84.7, "bulk_modulus_bounds_GPa": [84.7, 90.8], "shear_modulus_bounds_GPa": [41.8, 46.3], "universal_anisotropy_index": 0.61, "bulk_over_shear_modulus": 1.99, "young_moduli_along_x_y_z_GPa": [115, 118, 93.5], "linear_compressibilities_along_x_y_z_per_TPa": [1.94, 4.37, 5.49], "longitudinal_sound_speed_km_per_s": 6.68, "transverse_sound_speed_km_per_s": 3.66, "mean_sound_speed_km_per_s": 4.08, "debye_temperature_K": 530, "minimum_lattice_thermal_conductivity_W_per_m_K": 1.5}, "measured": ["Measured: density 3.26 g/cm³ (triclinic, calculated from X-ray cell).", "Measured: density 3.1 g/cm³ (triclinic, observed density).", "Measured: density 3.1 g/cm³ (triclinic)."], "structure": {"cell": {"a": 4.93, "b": 5.406, "c": 10.592, "alpha": 101.01, "beta": 102.39, "gamma": 98.56}, "sites": [["Mg", "2i", 0.012, 0.2896, 0.084], ["Mg", "2i", 0.074, 0.2869, 0.5832], ["V", "2i", 0.3575, 0.2906, 0.8634], ["V", "2i", 0.4621, 0.1523, 0.3598], ["O", "2i", 0.1323, 0.4598, 0.7862], ["O", "2i", 0.1925, 0.0783, 0.9329], ["O", "2i", 0.2094, 0.0543, 0.4378], ["O", "2i", 0.2642, 0.6148, 0.5402], ["O", "2i", 0.2929, 0.5812, 0.0448], ["O", "2i", 0.3172, 0.2636, 0.2344], ["O", "2i", 0.3982, 0.1195, 0.7095]], "relaxed_in": "r²SCAN", "starting_structure": "a measured one from the Crystallography Open Database"}, "ground_state": {"method": "r²SCAN", "program": "dft", "energy_above_hull_meV_per_atom": 9, "magnetic_order": "none"}, "notes_on_the_results": {"notes": ["The remaining notes are on the crystal's structure and ground state.", "The crystal lies 9 meV per atom above another structure of this formula, a measured one (COD 9009746) in space group P2_1/c."]}, "run_times": {"this_property": ["r²SCAN relaxation in a fixed cell for the elastic constants, 13 runs (22 atoms, 84 k-points): from 15 s (2 steps) to 2.5 min (10 steps) on 16 vCPUs (AMD EPYC), summing to 18 min."]}}